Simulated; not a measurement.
{"formula": "Cs3Sn2Br7", "space_group": "I4/mmm", "property": "refractive index and optical absorption", "method": {"name": "r²SCAN+rVV10 by independent particles, moved to HSE06's gap, without excitons, local fields, phonons or spin–orbit coupling", "program": "dft", "known_error": "In our tests on 54 crystals with direct gaps over 1.2 eV, it missed the refractive index measured below the gap by 3% on average, while Abbe numbers were about a quarter too high, and absorption near the edge was often only half the measured."}, "notes": ["The onsets share the error of HSE06's gap. In our tests on 31 oxides and halides of Zn, Cd, Ga, In, Ge, Sn or Sb, HSE06's gap was nearly always narrower than the measured one, by 0.55 eV on average.", "If this is a halide perovskite, its gap with the coupling is far too narrow: in our tests by 0.5 eV with germanium, and in static cubic cells by 1.1 to 2.1 with tin and 1.5 with lead.", "Coordinates of k are in the reciprocal axes of the conventional cell.", "The remaining notes are on the crystal's structure and ground state.", "With spin–orbit coupling a gap in r²SCAN+rVV10 is usually too narrow, so it needn't be nearer the real one than the gap without."], "caution": "Some of these results are doubtful; see the notes after them.", "structure": {"cell": {"a": 5.765, "c": 29.273}, "sites": [["Cs", "2a", 0, 0, 0], ["Cs", "4e", 0, 0, 0.1797], ["Sn", "4e", 0, 0, 0.3995], ["Br", "2b", 0, 0, 0.5], ["Br", "4e", 0, 0, 0.3007], ["Br", "8g", 0, 0.5, 0.0961]], "relaxed_in": "r²SCAN+rVV10", "starting_structure": "a calculated one from the Alexandria database"}, "values": {"refractive_index_at_long_wavelengths": 2.23, "electronic_permittivity": 4.99, "refractive_index_at_589_nm": 2.47, "refractive_index_at_589_nm_by_polarisation": {"across c": 2.57, "along c": 2.33}, "birefringence_at_long_wavelengths": 0.268, "birefringence_at_589_nm": 0.236, "abbe_number": null, "onset_of_direct_absorption_at_1_per_μm_eV": 1.3, "onset_above_band_gap_eV": 0.0, "onset_of_direct_absorption_at_10_per_μm_eV": 2.05, "direct_absorption_at_589_nm_per_μm": 12, "efficiency_of_an_ideal_solar_cell_0.5_μm_thick_by_direct_absorption_percent": 33.0}, "ground_state": {"method": "r²SCAN+rVV10", "program": "dft", "energy_above_hull_meV_per_atom": 9, "magnetic_order": "none"}, "notes_on_the_results": {"notes": ["Every transition is moved up by 0.29 eV, which makes the least direct gap 1.30 eV, as in HSE06. That is also its band gap.", "The transition across r²SCAN+rVV10's least direct gap, at the zone-boundary point k = (0.5, 0.5, 0), is allowed: its Kane energy 2|p|²/m is 3.58 eV, as a mean over polarisations (5.4 across c and 0.00 along c). Another strong transition lies only 0.05 eV higher, and isn't counted.", "Some polarisation reaches 1 per μm at 1.30 eV, and at 2.10 eV all of them do, a spread of 0.80 eV. By axis, it is first reached at 1.30 eV across c and 2.10 eV along c.", "Up to 8 eV, the mean ε₂, smoothed by 0.1 eV, has 5 peaks, of which the lowest in energy and the most prominent are 1.7 at 1.5 eV, 3.6 at 2.9 eV, 3.7 at 3.7 eV and 3.2 at 5.3 eV.", "Light of 589 nm lies above the direct gap, so the index there is the real part of a complex one, which we haven't tested and which can change fast with the wavelength. The mean index doesn't rise from 656 nm to 486, where it is 2.39 and 2.31, so it has no Abbe number.", "Sunlight (AM1.5G) offers 35.7 mA/cm² above the band gap of 1.30 eV, of which a film 500 nm thick on a mirror, with no reflection at its front, absorbs 35.6. With only the radiative loss of a perfect absorber with that gap, a film's efficiency would be 33.0%.", "Spin–orbit coupling, which is left out, narrows the least direct gap by 0.22 eV, and may move the onsets by as much.", "The remaining notes are on the crystal's structure and ground state.", "At its size, the gap in r²SCAN+rVV10 is typically 20 to 40% too narrow, by our tests, and can be under half the real one."]}, "run_times": {"this_property": ["HSE06 single point with band energies (12 atoms, 49 k-points, bands at 2 k-points): 24 s on 16 vCPUs (Intel Xeon).", "r²SCAN+rVV10 single point with independent-particle optics (12 atoms, 49 k-points, 133 bands, k·p interpolation between the k-points): 1.7 min on 4 vCPUs (Intel Xeon).", "r²SCAN+rVV10 single point with independent-particle optics (12 atoms, 49 k-points, 1 k-point for the optics, 22 empty bands): 56 s on 4 vCPUs (Intel Xeon).", "Together these used 17 vCPU-minutes."]}}